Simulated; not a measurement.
{"property": "binding energies and charge levels of a defect pair", "host": "zinc-blende GaP", "formula": "GaP", "space_group": "F-43m", "defect": "Cd on a site of Ga next to Mg on a site of Ga", "symbol": "Cd_Ga–Mg_Ga", "method": "The defects' values and the gaps are calculated by DFT, and not measured. The main ones are the hybrid HSE06's, with r²SCAN's beside them where those were obtained. The program is the DFT code, a plane-wave PAW code, at 420 eV, with one mean-value k-point in each supercell. In every functional the cell is held at r²SCAN's lattice, and the host's sites and the distances between them are r²SCAN's. At each charge r²SCAN relaxed many starts in the small cell (sites, bonds made or broken, spins and random moves), and the best of those in the main cell. HSE06 then relaxed the best few at the charges that might be stable, with further starts where a carrier might settle on one atom. In the main cell the lowest states' energies add r²SCAN's change from that k-point to a 2×2×2 mesh. Charged cells have Kumagai and Oba's correction (Phys. Rev. B 89, 195205), by our own code, with the static permittivity. Band edges are the perfect crystal's in the same functional, a hybrid's from a coarse mesh plus r²SCAN's change to a fine one, and they aren't shifted to the measured gap. As a check of the size, r²SCAN's lowest structures were relaxed again in the large cell. There is no spin–orbit coupling, dispersion term or vibrational energy. Each run's spin is collinear and fixed. Open shells with no net spin were tried only on dangling bonds in a covalent crystal, or where some moments had turned over by themselves. Holes on separate anions were mostly tried only with parallel spins, so their net spin is undecided.", "known_error": "Against 60 measured levels of pairs, most of them in Si and none a deep one in an oxide, this method's HSE06 missed by 0.09 eV on average and by at most 0.42, so close levels or spins may be in the wrong order, and 14 of the 60 came out metastable or at or beyond a band's edge. Against 18 measured binding energies HSE06 missed by 0.21 eV on average and by at most 0.74, nearly always binding too strongly. Other functionals' values weren't checked against measurements. Levels in wide-gap oxides and nitrides are probably less sure, since they move with the share of exact exchange. The large cell moved about 95% of r²SCAN's levels and bindings by 0.09 eV or less, though it tends to move a layered host's further. Searching 61 defects again, with three times the random moves, found a lower state in HSE06 for 5 of them, by 0.2 to 0.5 eV, and at 7 of 183 stable charges.", "definitions": "The two parts are nearest neighbours of their kinds of site, and an interstitial lies beside its partner or on an atom beside it. A binding energy is the separate parts' energy less the pair's, so it's positive where they attract. At a fixed charge the parts share it in the cheapest way that their counted states allow, which may leave a hole (h⁺) or an electron (e⁻) to the crystal. At a given Fermi level each has its own stable charge, and electrons come and go at that level. A neutral defect is the lowest of its neutral state and its charged ones with their carriers given to the crystal, at the band's edge or self-trapped. Each charge has the lowest sites, shape and spin that were found for it, so a level may join states on unlike sites. Levels are thermodynamic. Stable charges, structures and unlabelled values are HSE06's. A level at or just beyond an edge is of a localised state, and may lie inside the real gap, above all where HSE06's is too narrow. Another functional's values are for the same charges, from its own valence band, and may lie outside its own gap. They're left out where no such state was obtained in it, or its lowest isn't counted. A state isn't counted if a carrier has over 30% of its weight spread on the far half of the atoms, so shallow, hydrogen-like levels are missing, and such a donor or acceptor shows as charged across the gap. Nor is one in which the host breaks down at an extreme charge, by joining its anions with more holes than the parts bring or by further atoms leaving their sites, though most that have a milder charge's shape do count, as do most pairs with v_O at +2. Such states weren't searched in full. A state's energy is its cell's less the perfect cell's, with its electrons exchanged at the valence band's top and no reservoir for its atoms. Its nearest atoms are in Å from its middle. An atom's moment is the spin in its share of the cell, which can be a neighbour's dangling bond's. A small v is a vacancy.", "notes_with_values_in_HSE06_unless_they_name_another_method": [], "band_gap_eV": {"HSE06": 2.24, "r2SCAN": 1.84}, "binding_energies": {"at_fixed_charge": [{"reaction": "Cd_Ga(-1) + Mg_Ga(-1) + 2 h⁺ → Cd_Ga–Mg_Ga(0)", "binding_eV": {"HSE06": 0.2}}, {"reaction": "Cd_Ga(-1) + Mg_Ga(-1) + h⁺ → Cd_Ga–Mg_Ga(-1)", "binding_eV": {"HSE06": 0.13}}, {"reaction": "Cd_Ga(-1) + Mg_Ga(-1) → Cd_Ga–Mg_Ga(-2)", "binding_eV": {"HSE06": -0.35, "r2SCAN": -0.35, "r2SCAN_in_the_large_cell": -0.34}}], "by_fermi_level_in_HSE06": [{"fermi_level": "the valence band's top", "reaction": "Cd_Ga(-1) + Mg_Ga(-1) → Cd_Ga–Mg_Ga(0) + 2 e⁻", "binding_eV": {"HSE06": 0.2}}, {"fermi_level": "mid-gap", "reaction": "Cd_Ga(-1) + Mg_Ga(-1) → Cd_Ga–Mg_Ga(-2)", "binding_eV": {"HSE06": -0.35}}, {"fermi_level": "the conduction band's bottom", "reaction": "Cd_Ga(-1) + Mg_Ga(-1) → Cd_Ga–Mg_Ga(-2)", "binding_eV": {"HSE06": -0.35}}], "between_neutral_defects_in_HSE06": {"binding_eV": {"HSE06": 0.2}, "with_their_carriers_in_the_crystal": ["Cd_Ga(-1)", "Mg_Ga(-1)"]}, "further_apart_in_r2SCAN": {"charge": -2, "about": "Some pairings beyond nearest neighbours, on the nearest pair's kinds of site, each relaxed once at its spin, with no search. A negative energy means that it's bound more strongly.", "pairings": [{"sites_apart_Å": 5.45, "energy_above_the_nearest_pair_eV": {"r2SCAN": -0.13}}]}}, "stable_charges_in_HSE06": [0, -1, -2], "charge_transition_levels": [{"transition": "(0/-1)", "above_valence_band_eV": {"HSE06": 0.07}, "below_conduction_band_in_HSE06_eV": 2.16}, {"transition": "(-1/-2)", "above_valence_band_eV": {"HSE06": 0.48, "r2SCAN": 0.37, "r2SCAN_in_the_large_cell": 0.38}, "below_conduction_band_in_HSE06_eV": 1.76}], "parts_alone": {"Cd_Ga": {"stable_charges_in_HSE06": [-1], "charge_transition_levels": []}, "Mg_Ga": {"stable_charges_in_HSE06": [-1], "charge_transition_levels": []}}, "states": [{"method": "HSE06, with r²SCAN's change to the finer mesh in its energy", "charge": 0, "stable_for_fermi_levels_eV": [0.0, 0.07], "net_spin_μB": 0, "structure": "One Cd lies on a 4-fold site of Ga, with 4 P at 2.48 to 2.54 Å. One Mg lies on a 4-fold site of Ga, with 4 P at 2.45 to 2.50 Å. Those two atoms are 3.78 Å apart.", "energy_eV": {"HSE06": -2611.987}, "of_which_Kumagai_Oba_correction_eV": 0, "nearest_atoms": ["Cd -1.34 0.00 1.33", "Mg 1.34 0.00 -1.33", "P -0.07 1.38 -2.79", "P 2.78 1.38 0.07", "P 0.10 1.40 2.79", "P -2.79 1.40 -0.10", "P 0.01 -1.64 -0.01", "P 2.76 -1.48 -2.76", "P -2.78 -1.52 2.77"]}, {"method": "HSE06, with r²SCAN's change to the finer mesh in its energy", "charge": -1, "stable_for_fermi_levels_eV": [0.07, 0.48], "net_spin_μB": 1, "structure": "One Cd lies on a 4-fold site of Ga, with 4 P at 2.48 to 2.53 Å. One Mg lies on a 4-fold site of Ga, with 4 P at 2.45 to 2.49 Å. Those two atoms are 3.79 Å apart. Its largest moments, in μB, are 0.34 on P and 0.14 on P.", "energy_eV": {"HSE06": -2611.912}, "of_which_Kumagai_Oba_correction_eV": 0.097, "nearest_atoms": ["Cd -1.34 0.01 1.34", "Mg 1.34 -0.01 -1.34", "P 2.79 1.38 0.07", "P -0.07 1.38 -2.79", "P -2.79 1.40 -0.11", "P 0.11 1.40 2.79", "P 0.01 -1.64 -0.01", "P 2.76 -1.48 -2.76", "P -2.76 -1.52 2.76"]}, {"method": "HSE06, with r²SCAN's change to the finer mesh in its energy", "charge": -2, "stable_for_fermi_levels_eV": [0.48, 2.24], "net_spin_μB": 0, "structure": "One Mg lies on a 4-fold site of Ga, with 4 P at 2.42 to 2.46 Å. One Cd lies on a 4-fold site of Ga, with 4 P at 2.47 to 2.50 Å. Those two atoms are 3.84 Å apart.", "energy_eV": {"HSE06": -2611.433}, "of_which_Kumagai_Oba_correction_eV": 0.388, "nearest_atoms": ["Mg -1.36 -0.01 -1.36", "Cd 1.36 0.01 1.36", "P -0.03 1.51 -0.03", "P -2.78 1.41 -2.78", "P -2.77 -1.44 0.08", "P 0.08 -1.44 -2.77", "P -0.07 -1.45 2.80", "P 2.80 -1.45 -0.07", "P 2.82 1.43 2.81"]}], "search": {"charges_tried": [-4, -3, -2, -1, 0, 1, 2], "r2SCAN_relaxations_in_the_small_cell": 242, "r2SCAN_relaxations_in_the_main_cell": 11, "HSE06_relaxations": 3}, "host_crystal": {"lattice": "relaxed in r²SCAN", "primitive_cell_Å": ["2.7255 -2.7255 0.0000", "-2.7255 0.0000 -2.7255", "2.7255 2.7255 0.0000"], "atoms_Å": ["Ga 0.0000 0.0000 0.0000", "P 1.3628 -1.3628 -1.3627"], "static_permittivity_in_r2SCAN_xx_yy_zz": [11.4, 11.4, 11.4], "supercells": {"small": {"atoms": 64, "nearest_image_Å": 10.9}, "main": {"atoms": 216, "nearest_image_Å": 16.4, "matrix": [[-3, -6, -3], [-3, 0, 3], [-3, 0, -3]], "k_point": [0.23, -0.23, -0.25]}, "large": {"atoms": 512, "nearest_image_Å": 21.8}}}, "run_times": ["search of many r²SCAN relaxations, four at a time, in the small cell, 11 runs (64 atoms): 455 to 2,502 s each on 16 vCPUs (AMD EPYC, Intel Xeon).", "r²SCAN relaxation, in the main cell, 13 runs: 4 to 8 s each on one H100.", "HSE06 band edges, in the primitive cell (2 atoms): 6 s on 32 vCPUs (AMD EPYC).", "r²SCAN band edges, in the primitive cell, 2 runs (2 atoms): 5 to 24 s each on 32 vCPUs (AMD EPYC).", "HSE06 relaxation, in the main cell, 4 runs: 10 to 28 s each on one H100.", "r²SCAN single point, in the main cell on 2×2×2 k-points, 8 runs: 7 to 13 s each on one H100.", "r²SCAN single point, in the main cell, 3 runs: 4 to 6 s each on one H100.", "r²SCAN relaxation, in the large cell, 4 runs: 11 to 27 s each on one H100."]}